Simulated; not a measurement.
{"formula": "CaLaZn2", "space_group": "Fm-3m", "property": "relaxed structure and formation energy", "method": {"name": "r²SCAN", "program": "dft", "known_error": "On alloys and other crystals with few anions or none in our tests, it missed measured formation enthalpies by 0.05 eV per atom and volumes by 1.5% on average. Its competing phases and elements may have used one too. Put on one zero, their energies agreed within 0.13 meV per atom in nine of ten, but about one magnetic run in fifty ended in another state."}, "notes": ["A learned potential took the relaxation's first steps, and DFT finished it. No distortion of lower symmetry was looked for, except any that an order of spins or orbitals brings, so the crystal may be unstable against one.", "The hull is built from a list of measured and predicted phases of these elements, in the same method. Most of those were relaxed by a learned potential and then loosely by DFT, which in a few left the potential's cell as it was.", "The states at the Fermi level are averaged over about 0.1 eV.", "The formation energy is relative to fcc Ca, double hcp La and hcp Zn.", "Our list of phases has no other structure of this formula, so none was compared.", "The relaxed crystal is itself among the listed phases, one from the Materials Project."], "values": {"formation_energy_eV_per_atom": -0.322, "energy_above_hull_meV_per_atom": 0, "cohesive_energy_eV_per_atom": 2.56, "band_gap_eV": 0.0, "states_at_fermi_level_per_eV_per_atom": 0.75, "unenhanced_sommerfeld_coefficient_mJ_per_K2_per_mol_of_atoms": 1.77, "density_g_per_cm3": 5.06, "volume_Å3_per_atom": 25.43, "magnetic_order": "none", "dimensions_of_bonding": 3, "is_polar": false, "nearest_neighbours_Å": {"Ca–Zn": 3.21, "La–Zn": 3.21}, "neighbours": {"Ca": "8 Zn at 3.21 Å and 6 La at 3.71 Å", "La": "8 Zn at 3.21 Å and 6 Ca at 3.71 Å", "Zn": "4 La at 3.21 Å and 4 Ca at 3.21 Å"}, "shortest_distances_of_other_pairs_Å": {"Zn–Zn": 3.71}, "lowest_mixture_of_other_formulas": [{"formula": "LaZn2", "space_group": "Imma", "share_of_atoms": 0.75, "formation_energy_eV_per_atom": -0.4, "structure_is_from": "the Materials Project"}, {"formula": "Ca", "share_of_atoms": 0.25}], "energy_above_that_mixture_meV_per_atom": -22}, "structure": {"cell": {"a": 7.41}, "sites": [["Ca", "4a", 0, 0, 0], ["La", "4b", 0.5, 0.5, 0.5], ["Zn", "8c", 0.25, 0.25, 0.25]], "relaxed_in": "r²SCAN", "before_relaxation": {"source": "a calculated one from the Materials Project", "space_group": "Fm-3m", "cell": {"a": 7.422}, "sites": [["Ca", "4a", 0, 0, 0], ["La", "4b", 0.5, 0.5, 0.5], ["Zn", "8c", 0.25, 0.25, 0.25]]}}, "notes_on_the_results": {"notes": ["No lower state came from starting with parallel or opposed spins."]}, "run_times": {"relaxation_and_ground_state": ["The learned potential PET-MAD, first guess at the structure, which DFT may not use (4 atoms): 13 s on 4 vCPUs (AMD EPYC).", "r²SCAN single point, 9 runs: from 5 s (4 atoms, 432 k-points, light settings) to 15 s (8 atoms, 216 k-points, spin-polarised, light settings) on 4 vCPUs (AMD EPYC), summing to 73 s.", "r²SCAN relaxation, 2 runs (4 atoms, 4 steps): 7 s (7×7×7 k-mesh) and 19 s (13×13×13 k-mesh) on 4 vCPUs (AMD EPYC).", "r²SCAN single point with band energies (4 atoms, 432 k-points, bands at 83 k-points): 9 s on 4 vCPUs (AMD EPYC).", "Together these used 8.1 vCPU-minutes."]}}